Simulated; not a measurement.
{"formula": "SnV4O12", "space_group": "C2", "property": "orbital make-up of the electronic states", "method": {"name": "r²SCAN, with Löwdin's projections of the states", "program": "our DFT code", "known_error": "In our tests on 61 crystals, our DFT code and VASP agreed within 0.05 eV on a centre and 1 point on a share nine times in ten, but another choice of orbitals often changes a share by 10 to 60% of itself, and typically moves a centre by 0.1 eV, or by 0.3 for an early metal's d and 0.7 for a metal's p."}, "notes": ["Our DFT code projects the states on free atoms' orbitals, made orthogonal by Löwdin's method, and our own script averages over energy, so counts and shares are approximate.", "A shell's centre is the mean energy of the middle 80% of its filled states, over all its element's atoms, and its marks are the means around their 10% and 90% points. Its count includes its share of the bonds, so a formally empty shell has one too.", "What a shell has below the lowest energy that is counted, as in the 2s bands of N, O and F, is left out, so its count can be short.", "Energies are from the valence-band top, and states are counted down to −12 eV, or −17 for Sn 5s. A shell may have gaps between its marks, so its centre is a mean and needn't be a level. Weight in a distant band can pull a mark far out, and the centre too.", "The shares of the highest filled and the lowest empty state are means over any states that are degenerate with them. Those within 0.3 eV can differ, since a flatter band nearby can outweigh that state.", "The rest of the states lies in shells that aren't named, such as most elements' outer s, or in no orbital, as between the atoms. Most metals' empty p shells aren't projected on, so their neighbours' counts and shares take in part of that weight.", "These states are calculated without spin–orbit coupling, which would split Sn 5p.", "The remaining notes are on the crystal's structure and ground state.", "In our tests on thirteen oxides of pentavalent V, the gap in r²SCAN was from 13% narrower than the measured one to 30% wider, and more often wider."], "structure": {"cell": {"a": 10.218, "b": 8.895, "c": 5.867, "beta": 110}, "sites": [["Sn", "2a", 0, -0.007, 0], ["V", "4c", 0.1966, 0.3288, 0.9781], ["V", "4c", 0.2091, 0.5085, 0.4951], ["O", "4c", 0.1162, -0.0001, 0.3557], ["O", "4c", 0.1298, 0.8295, 0.9466], ["O", "4c", 0.1349, 0.4263, 0.7041], ["O", "4c", 0.1332, 0.152, 0.9424], ["O", "4c", 0.1496, 0.4216, 0.1979], ["O", "4c", 0.1668, 0.6806, 0.4634]], "relaxed_in": "r²SCAN", "starting_structure": "a calculated one from the Materials Project"}, "values": {"filled_shells": {"Sn 5s": {"electrons_per_atom": 0.5, "centre_eV": -6.46, "lower_mark_eV": -6.5, "upper_mark_eV": -5.7}, "Sn 5p": {"electrons_per_atom": 0.8, "centre_eV": -4.16, "lower_mark_eV": -4.6, "upper_mark_eV": -2.3}, "V 3d": {"electrons_per_atom": 2.9, "centre_eV": -3.11, "lower_mark_eV": -4.3, "upper_mark_eV": -1.5}, "O 2p": {"electrons_per_atom": 4.7, "centre_eV": -2.14, "lower_mark_eV": -4.2, "upper_mark_eV": -0.5}}, "shares_within_0.3_eV_of_the_valence_band_top_percent": {"O 2p": 97, "V 3d": 2, "the rest": 1}, "shares_within_0.3_eV_of_the_conduction_band_bottom_percent": {"V 3d": 72, "O 2p": 20, "Sn 5s": 3, "the rest": 5}, "shares_of_the_highest_filled_state_percent": {"O 2p": 97, "V 3d": 1, "the rest": 1}, "shares_of_the_lowest_empty_state_percent": {"V 3d": 71, "O 2p": 12, "Sn 5s": 8, "the rest": 9}}, "ground_state": {"method": "r²SCAN", "program": "our DFT code", "energy_above_hull_meV_per_atom": 37, "magnetic_order": "none"}, "run_times": {"this_property": ["Our DFT code, r²SCAN single point with density of states (17 atoms, 80 k-points, 810-point k-mesh for the density of states): 41 s on 16 vCPUs (AMD EPYC)."]}}